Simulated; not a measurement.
{"formula": "Ca2NiRuGe2", "space_group": "P-4m2", "property": "orbital make-up of the electronic states", "method": {"name": "r²SCAN, with Löwdin's projections of the states", "program": "our DFT code", "known_error": "In our tests on 61 crystals, our DFT code and VASP agreed within 0.05 eV on a centre and 1 point on a share nine times in ten, but another choice of orbitals often changes a share by 10 to 60% of itself, and typically moves a centre by 0.1 eV, or by 0.3 for an early metal's d and 0.7 for a metal's p."}, "notes": ["Our DFT code projects the states on free atoms' orbitals, made orthogonal by Löwdin's method, and our own script averages over energy, so counts and shares are approximate.", "A shell's centre is the mean energy of the middle 80% of its filled states, over all its element's atoms, and its marks are the means around their 10% and 90% points. Its count includes its share of the bonds, so a formally empty shell has one too.", "Energies are from the Fermi level, and states are counted down to −12 eV, or −17 for Ge 4s and Ge 4p. A shell may have gaps between its marks, so its centre is a mean and needn't be a level. Weight in a distant band can pull a mark far out, and the centre too.", "Densities of states are of both spins, and are converged to about 5%, except beside narrow peaks and in dips. Those at the Fermi level are averaged over about 0.1 eV, so beside a steep edge they take in its tail.", "The rest of the states lies in shells that aren't named, such as most elements' outer s, or in no orbital, as between the atoms. Most metals' empty p shells aren't projected on, so their neighbours' counts and shares take in part of that weight.", "The empty d shell of Ca is projected on for the shares, and not for the counts.", "The d shell of Ca is wide enough to take in part of the neighbours' states, so its weight at the Fermi level can be too high."], "structure": {"cell": {"a": 4.112, "c": 6.935}, "sites": [["Ca", "2g", 0, 0.5, 0.3238], ["Ni", "1a", 0, 0, 0], ["Ru", "1b", 0.5, 0.5, 0], ["Ge", "2g", 0, 0.5, 0.8055]], "relaxed_in": "r²SCAN", "starting_structure": "a calculated one from the Open Quantum Materials Database"}, "values": {"filled_shells": {"Ni 3d": {"electrons_per_atom": 8.9, "centre_eV": -2.2, "lower_mark_eV": -3.6, "upper_mark_eV": -1.3}, "Ru 4d": {"electrons_per_atom": 7.6, "centre_eV": -2.6, "lower_mark_eV": -4.8, "upper_mark_eV": -1.0}, "Ge 4s": {"electrons_per_atom": 1.5, "centre_eV": -9.17, "lower_mark_eV": -10.1, "upper_mark_eV": -5.5}, "Ge 4p": {"electrons_per_atom": 3.4, "centre_eV": -3.13, "lower_mark_eV": -4.8, "upper_mark_eV": -0.9}}, "states_at_the_fermi_level_per_eV_per_atom": 0.56, "mean_states_per_eV_per_atom_in_ranges_from_the_fermi_level": {"−1.5 to 0 eV": 0.58, "−0.3 to 0 eV": 0.53, "0 to 0.3 eV": 0.66, "0 to 1.5 eV": 0.65}, "shares_at_the_fermi_level_percent": {"Ca 3d": 31, "Ru 4d": 23, "Ge 4p": 21, "Ni 3d": 12, "Ge 4s": 2, "the rest": 12}, "states_at_the_fermi_level_per_eV_per_atom_of_its_element": {"Ca 3d": 0.52, "Ni 3d": 0.39, "Ru 4d": 0.78, "Ge 4s": 0.033, "Ge 4p": 0.35}}, "ground_state": {"method": "r²SCAN", "program": "our DFT code", "energy_above_hull_meV_per_atom": 27, "magnetic_order": "none"}, "notes_on_the_results": {"notes": ["Within 1.5 eV of the Fermi level the density of states, per eV and atom and averaged over about 0.1 eV, is highest (1.35) at −1.35 eV. It stays above half of that from −2.18 to −1.18 eV, which reaches beyond those 1.5 eV. Within 1.5 eV of the Fermi level it is lowest (0.22) at −0.65 eV."]}, "run_times": {"this_property": ["Our DFT code, r²SCAN single point with density of states, 2 runs (6 atoms, 405 k-points, 2,560-point k-mesh for the density of states): 56 to 61 s each on 4 vCPUs (AMD EPYC).", "Of these, the runs added for the analysis of the shells (methods run: r²SCAN) used 4.1 vCPU-minutes.", "Of these, the runs added for the analysis of the Fermi level (methods run: r²SCAN) used 3.7 vCPU-minutes.", "A calculation may also rest on runs that weren't added for it."]}}